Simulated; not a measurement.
{"formula": "Ag3TeS4", "space_group": "I-42m", "property": "plasma frequency and Fermi velocity", "method": {"name": "r²SCAN+rVV10", "program": "The DFT code and BoltzTraP2 26.3.1", "known_error": "In our tests on 28 metals, its plasma frequencies missed the measured ones by 13% in the median and were mostly too high, most of all in the magnets Fe and FeSn, at 1.7 and 2.6 times the measured."}, "notes": ["BoltzTraP2 interpolated the bands from 278 irreducible k-points. The sums over the Fermi surface are at 300 K, without spin–orbit coupling. The plasma frequency is Drude's, unscreened. All electrons are taken to have one mean free path λ, which isn't calculated. Correlations that make electrons heavier are left out."], "structure": {"cell": {"a": 5.851, "c": 11.318}, "sites": [["Ag", "2a", 0, 0, 0], ["Ag", "4d", 0, 0.5, 0.25], ["Te", "2b", 0, 0, 0.5], ["S", "8i", 0.2473, 0.2473, 0.3753]], "relaxed_in": "r²SCAN+rVV10", "starting_structure": "a calculated one from the Alexandria database"}, "values": {"plasma_frequency_eV": 1.85, "rms_fermi_velocity_1e5_m_per_s": 2.79, "resistivity_times_mean_free_path_1e-16_ohm_m2": 40.3, "lowest_plasma_frequency_eV": 1.25, "highest_plasma_frequency_eV": 2.09, "resistivity_times_mean_free_path_along_best_axis_1e-16_ohm_m2": 31.4, "resistivity_times_mean_free_path_along_worst_axis_1e-16_ohm_m2": 93.0}, "ground_state": {"method": "r²SCAN+rVV10", "program": "dft", "energy_above_hull_meV_per_atom": 143, "magnetic_order": "none"}, "notes_on_the_results": {"notes": ["The plasma frequency is 2.09 eV in the ab plane and 1.25 along c, with a root mean square of 1.85. On their own k-mesh, these sums have 0.41 states per eV and atom at the Fermi level.", "The resistivity times λ is 31.4 × 10⁻¹⁶ Ω m² in the ab plane and 93.0 along c, with a harmonic mean of 40.3."]}, "run_times": {"this_property": ["r²SCAN+rVV10 single point with band energies (8 atoms, 245 k-points, bands at 46 k-points): 13 s on 4 vCPUs (AMD EPYC).", "r²SCAN+rVV10 single point with band energies, 4 runs (8 atoms, 245 k-points): from 11 s (bands at 105 k-points) to 24 s (bands at 320 k-points) on 16 vCPUs (AMD EPYC), summing to 72 s.", "BoltzTraP2, band interpolation and Boltzmann transport, 3 runs (8 atoms, 3 bands): from 3 s (46 irreducible k-points) to 4 s (278 irreducible k-points) on 4 vCPUs (AMD EPYC), summing to 10 s.", "Together these used 21 vCPU-minutes."]}}